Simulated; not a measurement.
{"material": "amorphous MgO on InGaSb₂", "family": "amorphous insulators on silicon, germanium and other cubic channels", "design": {"channel": "InGaSb2", "host": "Mg", "guest": null, "share": 0.5, "nitrogen": 0}, "what": "one periodic stack of amorphous MgO and InGaSb₂(001), with two interfaces", "formula": "Ga24In24Mg107O119Sb40", "method": "A stack is periodic, with two abrupt interfaces on InGaSb₂(001), and has no native oxide, interlayer, hydrogen or fixed charge. Both of the channel's faces end in Ga and In. The insulator has just enough extra anions to take the electrons of the faces' cut bonds. The channel is an unstrained, ordered cell of eight atoms, and not a random alloy. The insulator was melted and quenched between the faces by the learned potential PET-MAD, with every mass set to 25 u, under restraints that keep the channel whole, its back bonds free of anions, the anions apart and the film unpolarised. Then r²SCAN relaxed it for up to about eight steps at one k-point, with the channel's inner planes held, and lined up the two sides by the potentials at their atoms. The insulator's edges are medians over 6 cells of the glass alone, which PET-MAD quenched and r²SCAN relaxed. They are from PBE0 with 1/ε∞ of exact exchange, in one snapshot of PET-MAD's zero-point and 300 K vibrations. The channel's edges are HSE06's at r²SCAN's lattice, with the valence edge raised as spin–orbit coupling raises r²SCAN's. The code is our DFT code, but for the channel's lattice and spin–orbit shift and the glass's ε∞, which are VASP's.", "check_against_measurements": {"summary": "This method failed its check, against internal photoemission from one group on 12 channels and photoemission from seven groups on silicon. Between channels, a change in the insulator's conduction edge over the channel's valence edge was 0.68 eV off (root mean square), where 0.5 was allowed and predicting no change gives 0.70. A change of insulator was 0.69 eV off for electrons, against 0.64, and 0.87 for holes, against 0.92. Without silica, both were about twice as far off as predicting no change. Against internal photoemission, the conduction edges of insulators other than silica lay 0.5 eV too low on silicon, on average, and 0.5 eV too high on germanium. Barriers for holes were 0.7 eV too high on average, and Al₂O₃'s and HfO₂'s on silicon 0.9 to 2.3 eV too high. Nine of the alloy channels weren't compared, SiGe among them. The channel's gap, which the barrier for electrons subtracts, is unchecked, as are the density, the permittivity and the bonds.", "properties": {}}, "caveats": ["The potential feels no long-range field, and it sets where the ions near the interface end up, and so the interface's dipole. Melting eight pairs again in r²SCAN moved their mean barriers by up to 0.7 eV, and the standard errors leave that out.", "A stack has a gap if r²SCAN gives it over 0.3 eV at its one k-point. The others are averaged in, and the mean is unsound if they are the majority.", "By our own rule, a cell is partly crystallised if its cations' strongest Bragg peak is over half a perfect crystal's. Glassy ones have 0.15 to 0.4 of it, and some lie between.", "The hybrid's gaps of these glasses can miss those of real films by about 2 eV either way. Silica's is 9.9 eV against a measured 8.9 (Afanas'ev and Stesmans, 2000)."], "caution": "Some of these results are doubtful; see the notes after them.", "this_stack": {"electron_barrier_ev": 2.555, "hole_barrier_ev": 2.985, "r2scan_gap_at_one_k_point_ev": 1.006}, "mean_of_all_stacks": {"electron_barrier_ev": 2.427, "hole_barrier_ev": 3.113, "percent_with_a_gap": 90.0}, "partly_crystallised": false, "strongest_bragg_peak_of_the_cations": 0.123, "mean_atom_of_the_channel_faces": {"bonds_to_insulator_anions": 2.0, "bonds_to_insulator_cations": 0.5, "bonds_along_the_face": 0.0, "share_with_under_four_bonds": 0.062}, "largest_force_left_ev_angstrom": 0.304, "quench_ps": 13.8, "structure_from_learned_potential": {"lattice_angstrom": [[12.697, 0.0, 0.0], [0.0, 12.697, 0.0], [0.0, 0.0, 35.37]], "sites_fractional": [["Ga", 0.992, 0.9761, 0.4525], ["In", 0.3224, 0.2871, 0.4393], ["Ga", 0.0467, 0.5118, 0.4441], ["In", 0.2473, 0.7322, 0.4503], ["Ga", 0.5375, 0.023, 0.4486], ["In", 0.721, 0.2145, 0.4281], ["Ga", 0.5141, 0.4749, 0.4588], ["In", 0.797, 0.7861, 0.4428], ["Sb", 0.1445, 0.3776, 0.3993], ["Sb", 0.4005, 0.1163, 0.401], ["Sb", 0.1236, 0.8723, 0.4061], ["Sb", 0.4034, 0.6204, 0.4099], ["Sb", 0.6177, 0.3866, 0.4002], ["Sb", 0.9044, 0.1201, 0.405], ["Sb", 0.6323, 0.8831, 0.4023], ["Sb", 0.8986, 0.6216, 0.4051], ["Ga", 0.0122, 0.2579, 0.3586], ["In", 0.2501, 0.0012, 0.3593], ["Ga", 0.0046, 0.7516, 0.3594], ["In", 0.2668, 0.5168, 0.358], ["Ga", 0.5024, 0.2518, 0.3571], ["In", 0.7593, 0.0085, 0.3573], ["Ga", 0.5049, 0.7512, 0.361], ["In", 0.7588, 0.5102, 0.3582], ["Sb", 0.1164, 0.125, 0.3141], ["Sb", 0.3836, 0.375, 0.3141], ["Sb", 0.1164, 0.625, 0.3141], ["Sb", 0.3836, 0.875, 0.3141], ["Sb", 0.6164, 0.125, 0.3141], ["Sb", 0.8836, 0.375, 0.3141], ["Sb", 0.6164, 0.625, 0.3141], ["Sb", 0.8836, 0.875, 0.3141], ["Ga", 0.0, 0.0, 0.2692], ["In", 0.25, 0.25, 0.2692], ["Ga", 0.0, 0.5, 0.2692], ["In", 0.25, 0.75, 0.2692], ["Ga", 0.5, 0.0, 0.2692], ["In", 0.75, 0.25, 0.2692], ["Ga", 0.5, 0.5, 0.2692], ["In", 0.75, 0.75, 0.2692], ["Sb", 0.1164, 0.375, 0.2244], ["Sb", 0.3836, 0.125, 0.2244], ["Sb", 0.1164, 0.875, 0.2244], ["Sb", 0.3836, 0.625, 0.2244], ["Sb", 0.6164, 0.375, 0.2244], ["Sb", 0.8836, 0.125, 0.2244], ["Sb", 0.6164, 0.875, 0.2244], ["Sb", 0.8836, 0.625, 0.2244], ["Ga", 0.0, 0.25, 0.1795], ["In", 0.25, 0.0, 0.1795], ["Ga", 0.0, 0.75, 0.1795], ["In", 0.25, 0.5, 0.1795], ["Ga", 0.5, 0.25, 0.1795], ["In", 0.75, 0.0, 0.1795], ["Ga", 0.5, 0.75, 0.1795], ["In", 0.75, 0.5, 0.1795], ["Sb", 0.1164, 0.125, 0.1346], ["Sb", 0.3836, 0.375, 0.1346], ["Sb", 0.1164, 0.625, 0.1346], ["Sb", 0.3836, 0.875, 0.1346], ["Sb", 0.6164, 0.125, 0.1346], ["Sb", 0.8836, 0.375, 0.1346], ["Sb", 0.6164, 0.625, 0.1346], ["Sb", 0.8836, 0.875, 0.1346], ["Ga", 0.9959, 0.0068, 0.0905], ["In", 0.252, 0.245, 0.0904], ["Ga", 0.9914, 0.5084, 0.0918], ["In", 0.2517, 0.7474, 0.0889], ["Ga", 0.4987, 0.9993, 0.0892], ["In", 0.7406, 0.2556, 0.0896], ["Ga", 0.4975, 0.5076, 0.0881], ["In", 0.7411, 0.7536, 0.0873], ["Sb", 0.1096, 0.3783, 0.0533], ["Sb", 0.3744, 0.1158, 0.0417], ["Sb", 0.1057, 0.8731, 0.0476], ["Sb", 0.3924, 0.6414, 0.0389], ["Sb", 0.6082, 0.3777, 0.0426], ["Sb", 0.8785, 0.1334, 0.0446], ["Sb", 0.6227, 0.8964, 0.042], ["Sb", 0.8703, 0.6126, 0.0425], ["Ga", 0.9907, 0.2719, 0.0045], ["In", 0.2599, 0.9581, 0.9987], ["Ga", 0.9626, 0.7704, 0.0057], ["In", 0.2516, 0.4918, 0.0106], ["Ga", 0.4572, 0.2778, 0.0016], ["In", 0.7926, 0.0022, 0.9894], ["Ga", 0.4957, 0.7993, 0.9914], ["In", 0.7774, 0.4515, 0.9936], ["Mg", 0.9931, 0.982, 0.8637], ["Mg", 0.7808, 0.4365, 0.6709], ["Mg", 0.704, 0.627, 0.8363], ["O", 0.04, 0.2788, 0.7454], ["Mg", 0.2342, 0.9582, 0.7976], ["Mg", 0.4815, 0.5642, 0.7746], ["Mg", 0.5786, 0.3666, 0.9285], ["O", 0.5917, 0.897, 0.8667], ["O", 0.4463, 0.7144, 0.7755], ["O", 0.1152, 0.6333, 0.8476], ["Mg", 0.3017, 0.7798, 0.6597], ["O", 0.6592, 0.896, 0.5526], ["O", 0.88, 0.9877, 0.5457], ["O", 0.1856, 0.9879, 0.9458], ["O", 0.8359, 0.6523, 0.756], ["Mg", 0.8119, 0.0691, 0.8175], ["Mg", 0.5176, 0.5701, 0.5452], ["O", 0.7958, 0.7998, 0.9115], ["Mg", 0.2745, 0.4264, 0.7392], ["Mg", 0.0222, 0.5131, 0.8619], ["Mg", 0.0878, 0.792, 0.8355], ["Mg", 0.5761, 0.8395, 0.5106], ["O", 0.4508, 0.2002, 0.805], ["Mg", 0.7643, 0.3184, 0.5639], ["Mg", 0.4908, 0.1871, 0.6651], ["O", 0.5766, 0.2974, 0.7488], ["O", 0.0815, 0.2219, 0.6285], ["O", 0.3952, 0.9041, 0.6655], ["Mg", 0.9651, 0.6962, 0.7352], ["Mg", 0.2928, 0.2129, 0.802], ["Mg", 0.5812, 0.1497, 0.5822], ["Mg", 0.6921, 0.2606, 0.713], ["Mg", 0.9605, 0.1328, 0.6304], ["O", 0.192, 0.0781, 0.6954], ["O", 0.9142, 0.3695, 0.9759], ["Mg", 0.6582, 0.913, 0.8133], ["O", 0.2962, 0.2791, 0.7494], ["O", 0.9137, 0.0231, 0.9472], ["O", 0.9781, 0.5694, 0.9129], ["O", 0.2744, 0.8658, 0.8886], ["O", 0.7708, 0.9769, 0.6937], ["Mg", 0.2101, 0.3, 0.9628], ["O", 0.5321, 0.2528, 0.6159], ["Mg", 0.8316, 0.0152, 0.742], ["O", 0.2346, 0.7786, 0.8067], ["O", 0.6237, 0.7491, 0.7077], ["Mg", 0.6344, 0.7391, 0.5789], ["Mg", 0.0024, 0.4244, 0.9343], ["Mg", 0.5613, 0.2345, 0.5056], ["O", 0.8653, 0.2104, 0.6638], ["Mg", 0.999, 0.9136, 0.5259], ["Mg", 0.4267, 0.2224, 0.9093], ["Mg", 0.4225, 0.045, 0.5324], ["Mg", 0.2584, 0.4891, 0.5746], ["O", 0.2356, 0.448, 0.5197], ["O", 0.8275, 0.2617, 0.8761], ["O", 0.0068, 0.8435, 0.7127], ["O", 0.9925, 0.9936, 0.6508], ["O", 0.2776, 0.0211, 0.523], ["Mg", 0.7745, 0.0851, 0.5643], ["O", 0.9855, 0.0384, 0.7459], ["O", 0.2078, 0.3216, 0.825], ["Mg", 0.5109, 0.7889, 0.6703], ["Mg", 0.7865, 0.8555, 0.5282], ["O", 0.7626, 0.5906, 0.6741], ["Mg", 0.9932, 0.8926, 0.7703], ["Mg", 0.885, 0.2414, 0.7686], ["O", 0.1929, 0.499, 0.7802], ["O", 0.7824, 0.4755, 0.5363], ["O", 0.6867, 0.4667, 0.9467], ["O", 0.6264, 0.1437, 0.6855], ["Mg", 0.9403, 0.3064, 0.701], ["O", 0.3126, 0.9245, 0.75], ["O", 0.6104, 0.5736, 0.5915], ["O", 0.1981, 0.1069, 0.7839], ["Mg", 0.3734, 0.7247, 0.5497], ["O", 0.2801, 0.7194, 0.5061], ["O", 0.2349, 0.46, 0.689], ["O", 0.3085, 0.824, 0.5842], ["O", 0.6932, 0.0654, 0.6089], ["O", 0.6135, 0.5255, 0.7479], ["Mg", 0.1803, 0.1227, 0.5074], ["O", 0.6733, 0.3002, 0.8186], ["Mg", 0.3168, 0.9908, 0.9138], ["O", 0.1291, 0.6175, 0.4617], ["Mg", 0.0996, 0.9231, 0.6215], ["Mg", 0.9077, 0.613, 0.6594], ["Mg", 0.9271, 0.4494, 0.5288], ["O", 0.7439, 0.4945, 0.8134], ["Mg", 0.5191, 0.3317, 0.8291], ["O", 0.0738, 0.9468, 0.8159], ["Mg", 0.676, 0.2071, 0.8675], ["O", 0.6638, 0.9532, 0.9546], ["O", 0.3413, 0.3622, 0.9865], ["O", 0.4041, 0.7006, 0.8759], ["Mg", 0.8919, 0.8946, 0.6743], ["Mg", 0.3394, 0.5813, 0.6934], ["O", 0.5671, 0.7322, 0.9498], ["Mg", 0.5332, 0.442, 0.7095], ["O", 0.1625, 0.4531, 0.6194], ["O", 0.4462, 0.2016, 0.5397], ["Mg", 0.0634, 0.9979, 0.7018], ["Mg", 0.9211, 0.8686, 0.9346], ["Mg", 0.7489, 0.1019, 0.6581], ["O", 0.519, 0.2348, 0.9567], ["Mg", 0.0946, 0.4827, 0.6714], ["O", 0.607, 0.6157, 0.878], ["Mg", 0.0939, 0.6227, 0.9446], ["O", 0.4761, 0.0257, 0.5867], ["O", 0.2554, 0.7137, 0.7097], ["O", 0.6778, 0.207, 0.542], ["Mg", 0.5923, 0.386, 0.6302], ["Mg", 0.4405, 0.2288, 0.7491], ["O", 0.3862, 0.9642, 0.8236], ["O", 0.4493, 0.4714, 0.8204], ["O", 0.2209, 0.0142, 0.6099], ["Mg", 0.1445, 0.8345, 0.9211], ["O", 0.2862, 0.4869, 0.876], ["Mg", 0.5768, 0.7806, 0.7603], ["Mg", 0.4668, 0.5775, 0.6206], ["Mg", 0.1897, 0.5928, 0.5123], ["O", 0.8607, 0.7719, 0.6457], ["O", 0.3401, 0.2159, 0.6483], ["Mg", 0.243, 0.6335, 0.8774], ["Mg", 0.3378, 0.3229, 0.5244], ["Mg", 0.7099, 0.8043, 0.9566], ["O", 0.7823, 0.7095, 0.5581], ["O", 0.7605, 0.1374, 0.7623], ["O", 0.5854, 0.5339, 0.4971], ["O", 0.1675, 0.4677, 0.9564], ["O", 0.8422, 0.8398, 0.9875], ["O", 0.6455, 0.3772, 0.6804], ["O", 0.2424, 0.2487, 0.4865], ["O", 0.446, 0.3539, 0.4773], ["O", 0.6974, 0.1096, 0.9091], ["Mg", 0.6122, 0.0215, 0.7177], ["Mg", 0.3172, 0.7736, 0.7564], ["O", 0.2187, 0.6909, 0.9277], ["O", 0.1429, 0.6113, 0.5642], ["O", 0.9083, 0.8732, 0.4779], ["Mg", 0.9781, 0.2475, 0.8624], ["O", 0.8132, 0.3447, 0.735], ["Mg", 0.5775, 0.0828, 0.9396], ["Mg", 0.7696, 0.5377, 0.5894], ["Mg", 0.1265, 0.3076, 0.5862], ["O", 0.3795, 0.8636, 0.9671], ["O", 0.0864, 0.217, 0.9705], ["O", 0.5429, 0.2897, 0.8818], ["O", 0.7078, 0.7592, 0.49], ["Mg", 0.1282, 0.3449, 0.5048], ["Mg", 0.3306, 0.443, 0.9287], ["Mg", 0.4385, 0.9936, 0.7718], ["Mg", 0.2938, 0.4532, 0.8208], ["Mg", 0.6072, 0.9427, 0.6009], ["Mg", 0.8757, 0.5541, 0.7976], ["O", 0.523, 0.7243, 0.54], ["O", 0.9181, 0.5924, 0.605], ["O", 0.6089, 0.1471, 0.4618], ["O", 0.049, 0.0367, 0.4958], ["Mg", 0.626, 0.1807, 0.7883], ["O", 0.4053, 0.4994, 0.7334], ["O", 0.8349, 0.919, 0.7867], ["Mg", 0.558, 0.7575, 0.8827], ["O", 0.5806, 0.9381, 0.7636], ["O", 0.0289, 0.6187, 0.6929], ["Mg", 0.7099, 0.6217, 0.7259], ["Mg", 0.3646, 0.9509, 0.6137], ["Mg", 0.0598, 0.0886, 0.9412], ["O", 0.1554, 0.7895, 0.6407], ["Mg", 0.3527, 0.8186, 0.8412], ["Mg", 0.1152, 0.7428, 0.69], ["Mg", 0.6845, 0.4063, 0.7723], ["Mg", 0.826, 0.764, 0.7971], ["Mg", 0.8533, 0.1188, 0.9038], ["Mg", 0.7155, 0.7397, 0.6621], ["O", 0.4512, 0.09, 0.7235], ["Mg", 0.1976, 0.3475, 0.878], ["Mg", 0.1494, 0.6434, 0.7933], ["O", 0.2899, 0.289, 0.9158], ["Mg", 0.3301, 0.0041, 0.704], ["O", 0.6115, 0.807, 0.628], ["O", 0.0205, 0.1188, 0.8894], ["Mg", 0.2214, 0.9349, 0.5599], ["O", 0.8418, 0.0002, 0.8656], ["O", 0.4129, 0.6763, 0.6568], ["O", 0.3852, 0.5768, 0.5725], ["Mg", 0.3022, 0.3798, 0.6464], ["O", 0.6472, 0.0746, 0.8287], ["O", 0.8801, 0.196, 0.5795], ["O", 0.9914, 0.3936, 0.5728], ["O", 0.2911, 0.3317, 0.5799], ["O", 0.0302, 0.7641, 0.9591], ["Mg", 0.1761, 0.1887, 0.7354], ["O", 0.0798, 0.8616, 0.5682], ["Mg", 0.7177, 0.6123, 0.514], ["O", 0.9379, 0.1733, 0.8139], ["O", 0.6723, 0.7566, 0.8048], ["O", 0.9445, 0.4253, 0.665], ["O", 0.7613, 0.3936, 0.6125], ["Mg", 0.1718, 0.7426, 0.588], ["O", 0.4448, 0.0703, 0.9054], ["O", 0.961, 0.4343, 0.8166], ["O", 0.4745, 0.4868, 0.923], ["O", 0.8607, 0.663, 0.839], ["O", 0.5, 0.9636, 0.4926], ["Mg", 0.4622, 0.5481, 0.8701], ["Mg", 0.0479, 0.5233, 0.593], ["Mg", 0.3496, 0.7655, 0.9238], ["Mg", 0.051, 0.0921, 0.7926], ["Mg", 0.7189, 0.9504, 0.895], ["Mg", 0.5945, 0.5815, 0.9322], ["Mg", 0.5047, 0.0251, 0.8546], ["Mg", 0.0891, 0.3772, 0.7896], ["O", 0.0509, 0.37, 0.8865], ["Mg", 0.9729, 0.1323, 0.5403], ["O", 0.0115, 0.433, 0.4854], ["Mg", 0.7985, 0.375, 0.8404], ["Mg", 0.205, 0.1388, 0.644], ["O", 0.4504, 0.4494, 0.6506], ["O", 0.0239, 0.74, 0.7838], ["Mg", 0.3922, 0.2287, 0.5947], ["O", 0.0188, 0.8386, 0.8868], ["Mg", 0.9037, 0.7013, 0.8892], ["Mg", 0.8919, 0.7364, 0.5944], ["O", 0.0942, 0.2217, 0.5376], ["Mg", 0.9148, 0.3307, 0.6191]]}, "structure_after_r2scan": {"lattice_angstrom": [[12.697, 0.0, 0.0], [0.0, 12.697, 0.0], [0.0, 0.0, 35.37]], "sites_fractional": [["Ga", 0.9862, 0.9768, 0.4526], ["In", 0.3142, 0.2855, 0.4411], ["Ga", 0.0374, 0.5091, 0.4442], ["In", 0.2375, 0.7286, 0.4513], ["Ga", 0.531, 0.0239, 0.4492], ["In", 0.7211, 0.2161, 0.4331], ["Ga", 0.5055, 0.4726, 0.4593], ["In", 0.7911, 0.7841, 0.4445], ["Sb", 0.1409, 0.3764, 0.4002], ["Sb", 0.397, 0.1192, 0.4014], ["Sb", 0.1203, 0.8722, 0.407], ["Sb", 0.3989, 0.6224, 0.4111], ["Sb", 0.6162, 0.383, 0.4018], ["Sb", 0.8994, 0.1223, 0.4057], ["Sb", 0.6291, 0.883, 0.4036], ["Sb", 0.8939, 0.6229, 0.4054], ["Ga", 0.0112, 0.257, 0.3586], ["In", 0.2485, 0.9997, 0.3599], ["Ga", 0.0036, 0.7513, 0.3596], ["In", 0.2653, 0.5155, 0.3588], ["Ga", 0.5021, 0.2511, 0.3572], ["In", 0.757, 0.0068, 0.3578], ["Ga", 0.5039, 0.7504, 0.3613], ["In", 0.7562, 0.5076, 0.3589], ["Sb", 0.1164, 0.125, 0.3141], ["Sb", 0.3836, 0.375, 0.3141], ["Sb", 0.1164, 0.625, 0.3141], ["Sb", 0.3836, 0.875, 0.3141], ["Sb", 0.6164, 0.125, 0.3141], ["Sb", 0.8836, 0.375, 0.3141], ["Sb", 0.6164, 0.625, 0.3141], ["Sb", 0.8836, 0.875, 0.3141], ["Ga", 0.0, 0.0, 0.2692], ["In", 0.25, 0.25, 0.2692], ["Ga", 0.0, 0.5, 0.2692], ["In", 0.25, 0.75, 0.2692], ["Ga", 0.5, 0.0, 0.2692], ["In", 0.75, 0.25, 0.2692], ["Ga", 0.5, 0.5, 0.2692], ["In", 0.75, 0.75, 0.2692], ["Sb", 0.1164, 0.375, 0.2244], ["Sb", 0.3836, 0.125, 0.2244], ["Sb", 0.1164, 0.875, 0.2244], ["Sb", 0.3836, 0.625, 0.2244], ["Sb", 0.6164, 0.375, 0.2244], ["Sb", 0.8836, 0.125, 0.2244], ["Sb", 0.6164, 0.875, 0.2244], ["Sb", 0.8836, 0.625, 0.2244], ["Ga", 0.0, 0.25, 0.1795], ["In", 0.25, 0.0, 0.1795], ["Ga", 0.0, 0.75, 0.1795], ["In", 0.25, 0.5, 0.1795], ["Ga", 0.5, 0.25, 0.1795], ["In", 0.75, 0.0, 0.1795], ["Ga", 0.5, 0.75, 0.1795], ["In", 0.75, 0.5, 0.1795], ["Sb", 0.1164, 0.125, 0.1346], ["Sb", 0.3836, 0.375, 0.1346], ["Sb", 0.1164, 0.625, 0.1346], ["Sb", 0.3836, 0.875, 0.1346], ["Sb", 0.6164, 0.125, 0.1346], ["Sb", 0.8836, 0.375, 0.1346], ["Sb", 0.6164, 0.625, 0.1346], ["Sb", 0.8836, 0.875, 0.1346], ["Ga", 0.9977, 0.0062, 0.0896], ["In", 0.2491, 0.2454, 0.0891], ["Ga", 0.9903, 0.5086, 0.0921], ["In", 0.2486, 0.7499, 0.0893], ["Ga", 0.4983, 0.0006, 0.0898], ["In", 0.7427, 0.2531, 0.0893], ["Ga", 0.4999, 0.5049, 0.0894], ["In", 0.7407, 0.7543, 0.087], ["Sb", 0.1064, 0.3811, 0.0524], ["Sb", 0.3726, 0.1098, 0.0422], ["Sb", 0.1052, 0.8716, 0.046], ["Sb", 0.3934, 0.6378, 0.0434], ["Sb", 0.6053, 0.3737, 0.0438], ["Sb", 0.8811, 0.1331, 0.0442], ["Sb", 0.6205, 0.897, 0.0432], ["Sb", 0.8673, 0.6105, 0.043], ["Ga", 0.9864, 0.2767, 0.0029], ["In", 0.2647, 0.9502, 0.9976], ["Ga", 0.961, 0.7643, 0.0053], ["In", 0.2593, 0.4902, 0.0126], ["Ga", 0.455, 0.2712, 0.0032], ["In", 0.7901, 0.9991, 0.9903], ["Ga", 0.494, 0.7835, 0.9972], ["In", 0.7671, 0.4538, 0.9949], ["Mg", 0.9864, 0.9797, 0.8658], ["Mg", 0.7668, 0.4363, 0.6704], ["Mg", 0.7005, 0.6118, 0.8379], ["O", 0.0315, 0.2776, 0.7454], ["Mg", 0.2201, 0.9576, 0.7972], ["Mg", 0.4714, 0.5641, 0.7754], ["Mg", 0.5729, 0.3712, 0.93], ["O", 0.5849, 0.8988, 0.8658], ["O", 0.4349, 0.7155, 0.7785], ["O", 0.1083, 0.6338, 0.8482], ["Mg", 0.2866, 0.7782, 0.6586], ["O", 0.6402, 0.8921, 0.5537], ["O", 0.8628, 0.9855, 0.5455], ["O", 0.1853, 0.987, 0.9467], ["O", 0.8194, 0.6556, 0.7577], ["Mg", 0.8029, 0.0722, 0.819], ["Mg", 0.5025, 0.569, 0.5456], ["O", 0.7939, 0.8009, 0.9125], ["Mg", 0.2659, 0.4254, 0.7396], ["Mg", 0.0237, 0.5102, 0.8628], ["Mg", 0.0757, 0.7902, 0.836], ["Mg", 0.5621, 0.8377, 0.5103], ["O", 0.4421, 0.1988, 0.807], ["Mg", 0.7522, 0.3211, 0.5642], ["Mg", 0.4752, 0.1818, 0.6672], ["O", 0.5709, 0.2944, 0.7524], ["O", 0.0667, 0.2238, 0.6305], ["O", 0.3801, 0.9029, 0.6664], ["Mg", 0.948, 0.6991, 0.7358], ["Mg", 0.2839, 0.2114, 0.8037], ["Mg", 0.5676, 0.1507, 0.5828], ["Mg", 0.6804, 0.2599, 0.7139], ["Mg", 0.9465, 0.1335, 0.6313], ["O", 0.1767, 0.0765, 0.6974], ["O", 0.8973, 0.3642, 0.9754], ["Mg", 0.6525, 0.9207, 0.8129], ["O", 0.2885, 0.2787, 0.7511], ["O", 0.913, 0.0211, 0.9487], ["O", 0.9611, 0.5607, 0.9117], ["O", 0.2681, 0.8648, 0.8899], ["O", 0.7556, 0.9746, 0.6946], ["Mg", 0.2028, 0.3092, 0.9633], ["O", 0.5167, 0.2485, 0.6181], ["Mg", 0.8144, 0.0091, 0.7434], ["O", 0.2204, 0.7819, 0.8065], ["O", 0.6087, 0.7482, 0.709], ["Mg", 0.6171, 0.7388, 0.5794], ["Mg", 0.9269, 0.4012, 0.9216], ["Mg", 0.5483, 0.2355, 0.5061], ["O", 0.8513, 0.2107, 0.6649], ["Mg", 0.9841, 0.9135, 0.5259], ["Mg", 0.4223, 0.2247, 0.911], ["Mg", 0.4108, 0.0443, 0.5331], ["Mg", 0.2444, 0.4883, 0.5758], ["O", 0.2227, 0.4456, 0.5212], ["O", 0.8435, 0.289, 0.8853], ["O", 0.9906, 0.8459, 0.7145], ["O", 0.9782, 0.9946, 0.6521], ["O", 0.2661, 0.0201, 0.5244], ["Mg", 0.7622, 0.0869, 0.5653], ["O", 0.9671, 0.0404, 0.7488], ["O", 0.199, 0.3206, 0.8265], ["Mg", 0.4958, 0.7884, 0.6711], ["Mg", 0.7698, 0.8542, 0.5312], ["O", 0.7486, 0.59, 0.6753], ["Mg", 0.9778, 0.8914, 0.7722], ["Mg", 0.8787, 0.2304, 0.7666], ["O", 0.1858, 0.4981, 0.781], ["O", 0.7715, 0.4755, 0.537], ["O", 0.6863, 0.4695, 0.9456], ["O", 0.6137, 0.1435, 0.687], ["Mg", 0.929, 0.3082, 0.7011], ["O", 0.3027, 0.9246, 0.751], ["O", 0.5962, 0.5749, 0.5916], ["O", 0.1858, 0.1075, 0.7855], ["Mg", 0.3584, 0.7243, 0.5509], ["O", 0.2649, 0.7187, 0.5076], ["O", 0.2227, 0.4585, 0.6898], ["O", 0.2932, 0.823, 0.586], ["O", 0.6795, 0.0648, 0.6095], ["O", 0.6033, 0.5237, 0.7496], ["Mg", 0.1692, 0.1216, 0.5084], ["O", 0.6747, 0.2957, 0.8219], ["Mg", 0.3034, 0.9985, 0.9092], ["O", 0.1203, 0.6136, 0.4624], ["Mg", 0.0845, 0.9232, 0.6225], ["Mg", 0.8942, 0.6107, 0.6607], ["Mg", 0.9161, 0.4497, 0.5286], ["O", 0.746, 0.4878, 0.8128], ["Mg", 0.5147, 0.331, 0.8296], ["O", 0.0599, 0.9463, 0.8168], ["Mg", 0.667, 0.2112, 0.8699], ["O", 0.663, 0.9537, 0.9545], ["O", 0.3381, 0.3528, 0.9916], ["O", 0.3953, 0.7007, 0.8715], ["Mg", 0.8773, 0.8944, 0.6747], ["Mg", 0.3242, 0.5824, 0.694], ["O", 0.578, 0.7172, 0.9619], ["Mg", 0.521, 0.4473, 0.7093], ["O", 0.148, 0.4546, 0.6202], ["O", 0.4349, 0.2013, 0.5411], ["Mg", 0.0449, 0.0015, 0.7038], ["Mg", 0.919, 0.8654, 0.9359], ["Mg", 0.7348, 0.1014, 0.6589], ["O", 0.5171, 0.2349, 0.9579], ["Mg", 0.0826, 0.4841, 0.6721], ["O", 0.5964, 0.6164, 0.8765], ["Mg", 0.0906, 0.6039, 0.9426], ["O", 0.4609, 0.0266, 0.5882], ["O", 0.2419, 0.715, 0.7103], ["O", 0.6653, 0.2092, 0.5431], ["Mg", 0.5777, 0.3805, 0.6321], ["Mg", 0.4335, 0.2285, 0.7511], ["O", 0.3729, 0.9677, 0.8251], ["O", 0.4437, 0.4692, 0.8207], ["O", 0.2059, 0.0145, 0.6113], ["Mg", 0.1401, 0.8255, 0.922], ["O", 0.2833, 0.4884, 0.8755], ["Mg", 0.5633, 0.7816, 0.7616], ["Mg", 0.4543, 0.5757, 0.6213], ["Mg", 0.177, 0.5905, 0.5132], ["O", 0.8463, 0.7706, 0.6472], ["O", 0.3249, 0.2134, 0.6504], ["Mg", 0.2403, 0.6352, 0.8756], ["Mg", 0.3257, 0.3214, 0.5264], ["Mg", 0.7064, 0.8026, 0.9571], ["O", 0.7668, 0.7085, 0.56], ["O", 0.7519, 0.133, 0.7643], ["O", 0.5739, 0.5305, 0.4986], ["O", 0.1878, 0.4756, 0.9588], ["O", 0.841, 0.8373, 0.9887], ["O", 0.6332, 0.3769, 0.6822], ["O", 0.2326, 0.247, 0.4878], ["O", 0.4367, 0.3524, 0.4785], ["O", 0.6977, 0.1184, 0.9112], ["Mg", 0.5979, 0.0204, 0.7183], ["Mg", 0.3062, 0.7737, 0.7569], ["O", 0.2153, 0.6858, 0.9265], ["O", 0.1265, 0.6109, 0.5645], ["O", 0.9044, 0.8718, 0.4769], ["Mg", 0.9852, 0.2463, 0.8643], ["O", 0.8043, 0.3395, 0.7363], ["Mg", 0.5755, 0.0839, 0.9403], ["Mg", 0.7548, 0.5385, 0.5897], ["Mg", 0.1134, 0.3071, 0.5875], ["O", 0.3788, 0.8449, 0.9713], ["O", 0.084, 0.217, 0.9713], ["O", 0.5365, 0.2939, 0.8832], ["O", 0.6986, 0.7593, 0.4911], ["Mg", 0.1166, 0.3427, 0.5053], ["Mg", 0.3256, 0.451, 0.9293], ["Mg", 0.426, 0.995, 0.7729], ["Mg", 0.288, 0.4509, 0.8207], ["Mg", 0.5921, 0.9427, 0.6017], ["Mg", 0.8744, 0.5582, 0.7987], ["O", 0.5071, 0.7226, 0.5394], ["O", 0.9034, 0.5912, 0.6062], ["O", 0.6031, 0.1468, 0.4637], ["O", 0.0366, 0.0381, 0.497], ["Mg", 0.6214, 0.1808, 0.7902], ["O", 0.3942, 0.5032, 0.7339], ["O", 0.8154, 0.9157, 0.7891], ["Mg", 0.5513, 0.7526, 0.8572], ["O", 0.5689, 0.9387, 0.765], ["O", 0.0148, 0.6193, 0.6946], ["Mg", 0.6967, 0.6207, 0.7267], ["Mg", 0.3497, 0.9517, 0.6149], ["Mg", 0.0594, 0.0868, 0.943], ["O", 0.1378, 0.7879, 0.6414], ["Mg", 0.3359, 0.8223, 0.8413], ["Mg", 0.1008, 0.7443, 0.6914], ["Mg", 0.6808, 0.4046, 0.7723], ["Mg", 0.8061, 0.7625, 0.7994], ["Mg", 0.8526, 0.1207, 0.9066], ["Mg", 0.701, 0.7389, 0.6629], ["O", 0.4383, 0.0904, 0.7242], ["Mg", 0.1958, 0.3507, 0.8796], ["Mg", 0.1384, 0.6422, 0.7933], ["O", 0.2878, 0.2937, 0.9175], ["Mg", 0.3166, 0.0033, 0.7049], ["O", 0.5965, 0.8068, 0.6292], ["O", 0.0208, 0.1159, 0.8906], ["Mg", 0.2074, 0.9353, 0.5611], ["O", 0.8367, 0.0065, 0.8671], ["O", 0.3991, 0.6752, 0.6573], ["O", 0.3707, 0.5762, 0.5737], ["Mg", 0.2907, 0.378, 0.6469], ["O", 0.6404, 0.0771, 0.831], ["O", 0.8696, 0.1942, 0.5808], ["O", 0.9776, 0.3929, 0.5732], ["O", 0.2788, 0.3303, 0.5822], ["O", 0.0262, 0.7532, 0.9589], ["Mg", 0.1676, 0.1891, 0.7367], ["O", 0.0654, 0.8641, 0.5689], ["Mg", 0.7044, 0.6117, 0.515], ["O", 0.9271, 0.1818, 0.8163], ["O", 0.6505, 0.7535, 0.8098], ["O", 0.931, 0.4273, 0.6655], ["O", 0.747, 0.3938, 0.6133], ["Mg", 0.1545, 0.7426, 0.5881], ["O", 0.4381, 0.0718, 0.9061], ["O", 0.96, 0.4381, 0.8177], ["O", 0.4702, 0.4917, 0.9248], ["O", 0.8483, 0.6645, 0.84], ["O", 0.4896, 0.9652, 0.493], ["Mg", 0.4533, 0.5458, 0.8708], ["Mg", 0.0328, 0.523, 0.5936], ["Mg", 0.3492, 0.7641, 0.9227], ["Mg", 0.0388, 0.093, 0.7947], ["Mg", 0.7138, 0.9478, 0.8953], ["Mg", 0.5924, 0.5879, 0.9314], ["Mg", 0.4964, 0.0266, 0.8548], ["Mg", 0.0815, 0.3761, 0.7898], ["O", 0.0504, 0.3706, 0.889], ["Mg", 0.9618, 0.1324, 0.5411], ["O", 0.9991, 0.4288, 0.4851], ["Mg", 0.8087, 0.3687, 0.8381], ["Mg", 0.189, 0.1383, 0.6459], ["O", 0.4391, 0.4483, 0.6518], ["O", 0.0104, 0.7368, 0.7846], ["Mg", 0.3772, 0.2234, 0.5965], ["O", 0.0141, 0.837, 0.8878], ["Mg", 0.8952, 0.6973, 0.8903], ["Mg", 0.8771, 0.735, 0.5959], ["O", 0.0837, 0.221, 0.5391], ["Mg", 0.9027, 0.3309, 0.6197]]}, "definitions": "The barrier for holes is the channel's valence edge less the insulator's, and that for electrons is the insulator's conduction edge less the channel's. By our own rule, the glass's valence edge passes over one filled level for every 20 anions, which in oxides usually puts it 0.2 to 0.7 eV under the highest, and with nitrogen can put it further. Its conduction edge passes over up to as many empty levels that are spread over fewer than ten atoms.", "notes_on_the_results": {"caveats": ["The channel has next to no gap in this calculation, and any that the real one has would lower the barrier for electrons."]}, "run_times": ["r²SCAN and HSE06 on the channel's crystal in our DFT code (8 atoms): 296 s on 16 vCPUs (Intel Xeon).", "melt, quench and vibrations of the glass with PET-MAD, 6 runs (132 atoms): 2,167 to 2,276 s each on 4 vCPUs (AMD EPYC).", "r²SCAN relaxation of the glass in our DFT code, 6 runs (132 atoms): 111 to 925 s each on 16 vCPUs (AMD EPYC, Intel Xeon).", "levels of the glass in our DFT code, once with HSE06 and twice with dielectric-dependent PBE0, 6 runs (132 atoms): 323 to 548 s each on 16 vCPUs (AMD EPYC).", "melt and quench of the insulator on the channel with PET-MAD, 10 runs (314 atoms): 749 to 1,890 s each on 16 vCPUs (AMD EPYC, Intel Xeon).", "r²SCAN relaxation of the stack in our DFT code, 10 runs (314 atoms): 381 to 1,408 s each on 16 vCPUs (AMD EPYC, Intel Xeon)."]}